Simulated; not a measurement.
{"formula": "LaYNiCu", "space_group": "F-43m", "property": "plasma frequency and Fermi velocity", "method": {"name": "r²SCAN", "program": "The DFT code and BoltzTraP2 26.3.1", "known_error": "In our tests on 28 metals, its plasma frequencies missed the measured ones by 13% in the median and were mostly too high, most of all in the magnets Fe and FeSn, at 1.7 and 2.6 times the measured."}, "notes": ["BoltzTraP2 interpolated the bands from 84 irreducible k-points. The sums over the Fermi surface are at 300 K, without spin–orbit coupling. The plasma frequency is Drude's, unscreened. All electrons are taken to have one mean free path λ, which isn't calculated. Correlations that make electrons heavier are left out."], "structure": {"cell": {"a": 7.015}, "sites": [["La", "4a", 0, 0, 0], ["Y", "4b", 0.5, 0.5, 0.5], ["Ni", "4c", 0.25, 0.25, 0.25], ["Cu", "4d", 0.75, 0.75, 0.75]], "relaxed_in": "r²SCAN", "starting_structure": "a calculated one from the Alexandria database"}, "values": {"plasma_frequency_eV": 4.55, "rms_fermi_velocity_1e5_m_per_s": 4.66, "resistivity_times_mean_free_path_1e-16_ohm_m2": 11.8}, "ground_state": {"method": "r²SCAN", "program": "dft", "energy_above_hull_meV_per_atom": 92, "magnetic_order": "none"}, "notes_on_the_results": {"notes": ["On their own k-mesh, these sums have 0.79 states per eV and atom at the Fermi level."]}, "run_times": {"this_property": ["r²SCAN single point with band energies, 3 runs (4 atoms, 8×8×8 k-mesh): from 4 s (bands at 45 k-points) to 42 s (bands at 320 k-points) on 4 vCPUs (AMD EPYC), summing to 51 s.", "BoltzTraP2, band interpolation and Boltzmann transport, 2 runs (4 atoms, 3 bands): 6 s (45 irreducible k-points) and 6 s (84 irreducible k-points) on 4 vCPUs (AMD EPYC).", "Together these used 4.2 vCPU-minutes."]}}